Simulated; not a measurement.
{"formula": "La12AlGe5", "space_group": "Immm", "property": "magnetic ordering temperature, exchange couplings and magnons", "method": {"name": "r²SCAN linear response, with a classical Monte Carlo", "program": "The DFT code and UppASD 6.0.2"}, "notes": ["The spins are turned slightly, with all the electrons free to relax, and the energy is mapped on E = −Σ J e·e over pairs of unit vectors, so a positive J favours parallel spins.", "The response is on a k-mesh of 192 points, with 192 empty bands and a smearing of 0.1 eV.", "The model leaves out anisotropy, which can hold a collinear order against a small gain.", "The Curie–Weiss temperature is much rougher than an ordering temperature, and can have the wrong sign where couplings compete.", "A coupling's neighbours are the number of such pairs that an atom of its first site has, on average.", "An element's sites are numbered as they come in the structure."], "caution": "Some of these results are doubtful; see the notes after them.", "values": {"curie_temperature_K": null, "mean_field_temperature_K": null, "curie_weiss_temperature_K": 6.2, "model_keeps_the_order": false, "magnon_bandwidth_meV": null, "mean_spins_with_what_they_induce_μB": {"La1": 0.09, "La3": 0.09, "Al": 0.02, "Ge1": 0.02}, "chief_couplings": [{"pair": "La3–Ge1", "distance_Å": 3.23, "neighbours": 1, "spins": "opposed", "J_meV": -0.1}, {"pair": "La1–Ge1", "distance_Å": 3.36, "neighbours": 1, "spins": "opposed", "J_meV": -0.11}, {"pair": "La1–Al", "distance_Å": 3.37, "neighbours": 1, "spins": "opposed", "J_meV": -0.18}, {"pair": "La3–La3", "distance_Å": 3.68, "neighbours": 1, "spins": "parallel", "J_meV": 0.42}, {"pair": "La3–La3", "distance_Å": 4.68, "neighbours": 1, "spins": "parallel", "J_meV": 0.47}, {"pair": "La1–La3", "distance_Å": 3.76, "neighbours": 2, "spins": "parallel", "J_meV": 0.22}, {"pair": "La1–La3", "distance_Å": 3.79, "neighbours": 2, "spins": "parallel", "J_meV": 0.36}, {"pair": "La1–La1", "distance_Å": 5.11, "neighbours": 2, "spins": "parallel", "J_meV": -0.2}, {"pair": "La1–La1", "distance_Å": 5.34, "neighbours": 1, "spins": "parallel", "J_meV": -0.32}]}, "structure": {"cell": {"a": 9.982, "b": 10.443, "c": 10.658}, "sites": [["La", "8l", 0, 0.1967, 0.2507], ["La", "8m", 0.2871, 0, 0.1738], ["La", "8n", 0.2345, 0.3236, 0], ["Al", "2a", 0, 0, 0], ["Ge", "2c", 0.5, 0.5, 0], ["Ge", "4h", 0, 0.37, 0.5], ["Ge", "4j", 0.5, 0, 0.383]], "relaxed_in": "r²SCAN", "starting_structure": "a calculated one from the Alexandria database"}, "ground_state": {"method": "r²SCAN", "program": "dft", "energy_above_hull_meV_per_atom": 84, "magnetic_order": "ferromagnetic", "kind_of_order_is_decided_in_this_method": false}, "notes_on_the_results": {"notes": ["No d or f shell in it has a moment of over 0.25 μB, so the model takes the atoms with the largest moments for its spins. Such moments needn't act as rigid spins, so its temperatures may be far off.", "In this calculation it is a metal.", "All of one atom's couplings add up to: La1 +1.53, La3 +2.54, Al +1.33, Ge1 +0.90 meV. In such a sum each counts as positive where it favours this order. The model fades them out between 7 and 14 Å, and each sum is of the faded ones, though the chief couplings are given whole. In the model, parallel spins lie 0.45 meV per spin above this order, with the structure held.", "Cooled in UppASD, the model ends in a spiral or canted state, 0.07 meV per spin below this order. That gain is 6.8% of the cooled state's energy. In that state the La1–La3 pairs at 3.76 Å that are parallel in this order have a mean cosine of −0.82, and the La1–La1 pairs at 5.11 Å that are parallel in this order have a mean cosine of −0.82.", "In a classical Monte Carlo (UppASD) the cooled state orders at 4.8 K, against 9.1 K in mean field. Since that state isn't the collinear order that was calculated, neither of its temperatures is given as a value. Couplings from small turns may not hold so far from the calculated order, so they suggest only that turning some spins would lower it. Moments this small change their size as they turn, which the model leaves out, so the temperatures may be wrong by a factor of two or more. In a ferrimagnet the Curie–Weiss temperature describes only the susceptibility far above the transition, and says little about the transition itself.", "The remaining notes are on the crystal's structure and ground state.", "The magnetic order is undecided, since a rougher run with opposed spins, which are slight within the atomic spheres, ended near or below parallel spins and wasn't followed up. DFT often gives a metal weak moments that the real one lacks, so this one's may not be real."]}, "run_times": {"this_property": ["r²SCAN single point (18 atoms, 3×3×3 k-mesh, spin-polarised, light settings): 57 s on 4 vCPUs (Intel Xeon).", "r²SCAN single point with exchange couplings (18 atoms, 192 k-points, spin-polarised): 73 min on 16 vCPUs (AMD EPYC).", "UppASD, classical Heisenberg Monte Carlo temperature scan with the model's ground state (10 spins and 1,016 couplings per cell, supercells of some thousands of spins): 47 s on 16 vCPUs (Intel Xeon).", "Together these used 20 vCPU-hours."]}}